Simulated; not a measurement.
{"formula": "Ni2UO2(PO4)2", "space_group": "C2/m", "property": "relaxed structure and formation energy", "method": {"name": "r²SCAN+U (U = 2.4 eV on Ni and 1 eV on uranium)", "program": "dft", "known_error": "On oxides and halides of Ce and uranium in our tests, it missed measured formation enthalpies by 0.04 eV per atom on average."}, "notes": ["A learned potential took the relaxation's first steps, and DFT finished it. No distortion of lower symmetry was looked for, except any that an order of spins or orbitals brings, so the crystal may be unstable against one.", "The values with spin–orbit coupling rest on a further run, with no atom moved and the spins started along c. All the others leave it out.", "The hull is built from a list of measured and predicted phases of these elements, in the same method. Most of those were relaxed by a learned potential and then loosely by DFT, which in a few left the potential's cell as it was.", "The energies of the metals with a U, and of O₂, F₂ and Cl₂, each have a shift that is fitted to measured formation enthalpies.", "A label such as O1 counts that element's sites, in the structure's order.", "Our list of phases has no other structure of this formula, so none was compared.", "Uranium has no stable isotope, so this crystal is radioactive.", "Its gap is called direct or indirect in the zone of the magnetic cell, which is twice as large as the crystal's primitive cell and folds its bands.", "The formation energy isn't corrected for spin–orbit coupling.", "In our tests on oxides of divalent Mn or Ni, the gap in r²SCAN with a U was mostly too narrow, by up to 1.8 eV.", "With spin–orbit coupling a gap in r²SCAN+U is usually too narrow, so it needn't be nearer the real one than the gap without.", "r²SCAN+U can choose the wrong magnetic order, or give one to a crystal that really has none."], "values": {"formation_energy_eV_per_atom": -2.421, "energy_above_hull_meV_per_atom": 0, "band_gap_eV": 2.03, "gap_is_direct": true, "least_direct_gap_eV": 2.03, "density_g_per_cm3": 5.13, "volume_Å3_per_atom": 12.47, "magnetic_order": "antiferromagnetic", "kind_of_order_is_decided_in_this_method": true, "net_moment_μB_per_formula_unit": 0.0, "band_gap_with_spin_orbit_eV": 1.86, "dimensions_of_bonding": 3, "is_polar": false, "nearest_neighbours_Å": {"P–O": 1.53, "U–O": 1.89, "Ni–O": 2.03}, "neighbours": {"Ni": "6 O (2 at 2.03, 2 at 2.06 and 2 at 2.15 Å) [NiO₆ octahedron, angles 78 to 102°]", "U": "6 O (2 at 1.89 and 4 at 2.19 Å, the nearest two 180° apart) [UO₆ octahedron, uneven bonds]", "P": "4 O (1 at 1.53 and 3 at 1.54 Å)", "O1": "1 U at 1.89 Å and 2 Ni at 2.15 Å", "O2 and O3": "1 P at 1.53 to 1.54 Å and 2 Ni at 2.03 to 2.06 Å", "O4": "1 P at 1.54 Å and 1 U at 2.19 Å"}, "shortest_distances_of_other_pairs_Å": {"Ni–Ni": 2.82, "Ni–U": 3.72}, "lowest_mixture_of_other_formulas": [{"formula": "Ni3(PO4)2", "space_group": "P2_1/c", "share_of_atoms": 0.578, "formation_energy_eV_per_atom": -1.996, "structure_is_from": "the Materials Project"}, {"formula": "U2O3(PO4)2", "space_group": "I4/mmm", "share_of_atoms": 0.333, "formation_energy_eV_per_atom": -2.847, "structure_is_from": "our own calculations"}, {"formula": "UO3", "space_group": "I4/mmm", "share_of_atoms": 0.089, "formation_energy_eV_per_atom": -3.15, "structure_is_from": "our own calculations"}], "energy_above_that_mixture_meV_per_atom": -38}, "structure": {"cell": {"a": 13.77, "b": 5.634, "c": 5.116, "beta": 109.54}, "sites": [["Ni", "4e", 0.25, 0.25, 0], ["U", "2a", 0, 0, 0], ["P", "4i", 0.3672, 0, 0.6072], ["O", "4i", 0.1259, 0, 0.9283], ["O", "4i", 0.2867, 0, 0.7555], ["O", "4i", 0.3167, 0, 0.2912], ["O", "8j", 0.0646, 0.2782, 0.3078]], "relaxed_in": "r²SCAN+U (U = 2.4 eV on Ni and 1 eV on uranium)", "before_relaxation": {"source": "a guess, made by putting other elements into another crystal's structure, and relaxing or resizing it with learned potentials", "space_group": "C2/m", "cell": {"a": 13.741, "b": 5.58, "c": 5.104, "beta": 109.8}, "sites": [["Ni", "4e", 0.25, 0.25, 0], ["U", "2a", 0, 0, 0], ["P", "4i", 0.368, 0, 0.6048], ["O", "4i", 0.1297, 0, 0.9378], ["O", "4i", 0.2866, 0, 0.7498], ["O", "4i", 0.3195, 0, 0.2879], ["O", "8j", 0.0634, 0.2773, 0.3085]]}}, "notes_on_the_results": {"notes": ["Through its 6 O, Ni shares faces with 2 Ni, and corners with 2 U and 4 P. Through its 6 O, U shares corners with 4 Ni and 4 P. Through its 4 O, P shares corners with 4 Ni and 2 U.", "The formation energy is relative to Ni's fitted energy, uranium's fitted energy, black P (measured enthalpies usually start from red P or else from white P, which lies higher) and O₂'s fitted energy.", "The relaxed crystal is itself among the listed phases, one built by analogy with a form of Cu₂UP₂O₁₀.", "Occupations of the d and f shells' natural orbitals, out of 1 for each spin, with U = 2.4 eV on Ni and 1 eV on uranium: Ni, majority 1.00 × 3, 0.99 × 2 and minority 1.00 × 2, 0.99, 0.14, 0.11; U, majority 0.48, 0.23, 0.22, 0.15, 0.13, 0.07, 0.00 and minority 0.45, 0.23, 0.19, 0.16, 0.12, 0.07, 0.00."]}, "run_times": {"relaxation_and_ground_state": ["The learned potential PET-OMat, first guess at the structure, which DFT may not use (15 atoms): 15 s on 4 vCPUs (AMD EPYC).", "r²SCAN+U single point, 9 runs: from 28 s (15 atoms, 32 k-points, light settings) to 74 s (15 atoms, 192 k-points) on 4 vCPUs (Intel Xeon), summing to 7.8 min.", "r²SCAN+U single point, 9 runs (spin-polarised): from 17 s (30 atoms, 24 k-points, light settings) to 93 s (30 atoms, 120 k-points) on 16 vCPUs (Intel Xeon), summing to 5.4 min.", "r²SCAN+U relaxation, 3 runs (15 atoms, 48 k-points): from 14 s (2 steps) to 73 s (spin-polarised, 9 steps) on 16 vCPUs, summing to 2.4 min.", "r²SCAN+U single point with band energies, 3 runs (30 atoms, spin-polarised): from 33 s (25 k-points, bands at 11 k-points) to 2.2 min (120 k-points, bands at 77 k-points) on 16 vCPUs (Intel Xeon), summing to 5.0 min.", "r²SCAN+U+SOC single point with band energies, 2 runs (30 atoms, 25 k-points): 6.4 min (bands at 11 k-points) and 60 min (with a search for the band edges over many further k-points) on 16 vCPUs (Intel Xeon).", "Together these used 22 vCPU-hours."]}}